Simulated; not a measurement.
{"formula": "Y2CuO4", "space_group": "Cmce", "property": "surface energy and band edges", "of": {"face": "(1 1 1)", "terminations": ["O, with 2 Cu at 0.32 Å beneath it as cut", "2 O, with 2 Y at 0.35 Å beneath it as cut"]}, "method": {"name": "r²SCAN on a slab, with HSE06 for the band edges that are marked so", "program": "dft", "known_error": "Magnets with a gap are untested, and on ten faces of other crystals ionisation energies were on average 0.8 eV too low in r²SCAN and 0.4 eV off in HSE06, and up to 1.7 and 1.1 too low."}, "notes": ["The slab was started in the crystal's magnetic order, and no other was tried at the face.", "The band edges are the crystal's own, and leave out the face's states in the gap, which either side may hold.", "The moments are sizes, for each element's outermost atoms, however deep those lie. Each is within a sphere whose radius is about 0.4 of its atom's shortest bond, so a change in that bond at the face changes the value by that alone.", "The cut breaks 16.8 Y–O (2.21 to 2.90 Å) and 4.2 Cu–O (1.95 to 1.96 Å) bonds per nm², for the two new faces together.", "The slab's two sides differ, so its energy and stress are their means, and any pair of numbers is in the order of the terminations.", "The slab's atoms weren't shaken in DFT, so any distortion that orders the orbitals at the face may have been missed. In our tests with a U on six faces whose ions have a choice of orbitals, shaking lowered two surface energies, by 12 and 23%.", "The slab is bare and stoichiometric. A learned potential (PET-OMat) chose its cut and starting positions, from which r²SCAN relaxed it, with its middle held. A reconstruction may have been missed.", "The remaining notes are on the crystal's structure and ground state.", "r²SCAN can choose the wrong magnetic order, or give one to a crystal that really has none."], "caution": "Some of these results are doubtful; see the notes after them.", "values": {"mean_surface_energy_J_per_m2": 1.26, "ionisation_energy_eV": [5.76, 5.04], "electron_affinity_eV": [5.04, 4.31], "ionisation_energy_hse06_eV": [6.21, 6.18], "electron_affinity_hse06_eV": [3.38, 3.35], "filled_surface_states_above_valence_top_eV": 0.19, "empty_surface_states_below_conduction_bottom_eV": 0.15, "mean_tensile_surface_stress_averaged_over_directions_N_per_m": 2.2, "outer_atoms_move_out_from_slab_middle_A": [{"O": -0.17}, {"O": 0.0}], "moment_within_spheres_of_topmost_atoms_μB": [{"Cu": 0.46}, {"Cu": 0.49}], "their_moment_within_spheres_in_the_crystal_μB": [{"Cu": 0.5}, {"Cu": 0.5}]}, "structure": {"cell": {"a": 11.765, "b": 5.454, "c": 5.451}, "sites": [["Y", "8d", 0.3467, 0, 0], ["Cu", "4a", 0, 0, 0], ["O", "8e", 0.25, 0.2416, 0.25], ["O", "8f", 0, 0.2058, 0.7064]], "relaxed_in": "r²SCAN", "starting_structure": "a calculated one from the Materials Project", "slab": {"atoms": 70, "thickness_A": 18.3, "surface_cell": {"a": 6.48, "b": 7.71, "gamma": 72.7}}}, "ground_state": {"method": "r²SCAN", "program": "dft", "energy_above_hull_meV_per_atom": 19, "magnetic_order": "antiferromagnetic"}, "notes_on_the_results": {"notes": ["HSE06 changes the step in potential across the face by 0.6 eV, far more than usual, so its band edges are less sure.", "Another cut of this face gives 1.27 J/m².", "The remaining notes are on the crystal's structure and ground state.", "An estimate puts this formula's other structure higher. It rests on a stored DFT result in the DFT code's r²SCAN+rVV10, shifted by a fit to the scale of the DFT code's r²SCAN. Only the shift depends on a structure that a learned potential relaxed.", "Without a U, the gap in r²SCAN of a compound with moments on an open d shell can be several times too narrow."]}, "run_times": {"this_property": ["The learned potential PET-OMat, first guess at the structure, which DFT may not use (14 atoms): 15 s on 4 vCPUs (AMD EPYC).", "The learned potential PET-OMat, screening and relaxations of candidate slabs, 3 runs (at most 96 atoms): from 48 s (1 face) to 4.5 min (14 faces) on 16 vCPUs (Intel Xeon), summing to 7.1 min.", "r²SCAN relaxation in a fixed cell, 8 runs (spin-polarised, cell with vacuum): from 42 s (28 atoms, 25 k-points, 5 steps) to 3.3 min (140 atoms, 6 k-points, 5 steps) on 16 vCPUs (AMD EPYC), summing to 13 min.", "r²SCAN single point, 16 runs (spin-polarised): from 12 s (14 atoms, 6×6×6 k-mesh) to 5.9 min (140 atoms, 12 k-points, cell with vacuum) on 16 vCPUs (AMD EPYC), summing to 22 min.", "r²SCAN single point (28 atoms, 9 k-points, spin-polarised, cell with vacuum): 28 s on 4 vCPUs (AMD EPYC).", "r²SCAN single point with band energies, 5 runs (spin-polarised): from 13 s (14 atoms, 162 k-points, bands at 1 k-point) to 6.9 min (140 atoms, 12 k-points, bands at 17 k-points, cell with vacuum) on 16 vCPUs (AMD EPYC), summing to 16 min.", "r²SCAN single point with band energies (14 atoms, 36 k-points, bands at 1 k-point, spin-polarised): 10 s on 4 vCPUs (AMD EPYC).", "HSE06 single point with band energies (14 atoms, 36 k-points, bands at 4 k-points, spin-polarised): 62 s on 16 vCPUs (AMD EPYC).", "HSE06 single point, unfinished (56 atoms, 6 k-points, spin-polarised, cell with vacuum): 5.0 h on 16 vCPUs (AMD EPYC).", "HSE06 single point, unfinished (84 atoms, 6 k-points, spin-polarised, cell with vacuum): 5.0 h on 32 vCPUs (AMD EPYC).", "HSE06 single point, 2 runs (9 k-points, spin-polarised, cell with vacuum): 25 min (28 atoms) and 59 min (42 atoms) on 16 vCPUs (AMD EPYC).", "Together these used 279 vCPU-hours.", "These runs were for 4 cuts of its faces together."]}}